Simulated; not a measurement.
{"fragment": "CH3NCH2", "formula": "C2H5N", "face": "D0₂₃-ZrAl₃(110)", "about": "Part of a network of reactions for the thermal atomic layer deposition of ZrAl3 on itself. The slab was cut from the crystal at rev-vdW-DF2's lattice (a = 4.007, c = 17.296 Å), and is 8.6 Å thick, with its lowest 57% of atoms held and Al outermost. In rev-vdW-DF2 it had the lowest surface energy of 26 endings of 5 low-index faces that aren't polar, each in its smallest cell, at chemical potentials midway between those of the film's equilibria with its two neighbouring solids. In rev-vdW-DF2's tests of this slab with Cl, CO and an adatom, a finer k-mesh than the energies' moved an energy of adsorption by up to 0.03 eV (1.9%), a wider cell (where the site was the same) by 0.01 eV (0.7%), and more held layers by 0.05 eV (3.6%), where the percentages are of those energies' mean size. The film is taken to be this form of the crystal, though it may grow in another, or be amorphous.", "method": "Plane-wave PAW DFT. rev-vdW-DF2 made the structures and vibrations, from starts that learned potentials proposed, and r²SCAN+rVV10, optB88-vdW and RPBE are single points on those structures. optB88-vdW is close kin to rev-vdW-DF2, so their agreement shows little, and RPBE has no dispersion, so it binds large fragments too weakly. A star marks what is adsorbed. Each fragment is alone in its cell on a clean face, where a film that grows is crowded and rough. Energies are electronic, with no zero-point energy unless they say so. The slab is Al66Zr18, with its lowest 48 atoms held, in a cell of 1.47 nm² by 25 Å, with a dipole correction. Its k-mesh is 2×2 shifted for structures and 3×3 shifted for energies, which are extrapolated from a Gaussian smearing of 0.2 eV. Each energy had a search for lower electronic states. rev-vdW-DF2's also tested for a magnet, and the other methods have spin only where it found one. Free molecules and solids were relaxed in rev-vdW-DF2 too, in cells and meshes of their own, and each method has one cutoff for them and the slab. Atoms count as bonded within 1.22 times the sum of their covalent radii plus 0.1 Å, and hollows of different stacking aren't told apart. Wavenumbers are with the slab held still, so by the reduced mass the stretch of a bond to one of its atoms is too low, by up to about half where that atom is much the lighter.", "search": "The learned potential PET-MAD relaxed 112 starts, which were made by docking it at random sites. It then tried 64 changes to the lowest. Another learned potential relaxed 144 more starts. DFT relaxed 5 of the proposed structures.", "known_errors": ["Against 9 binding energies of H, O and small molecules on Ru, Rh and Ir, derived from measurements, the mean absolute error was 0.33 eV (29% of the mean size) in rev-vdW-DF2, 0.49 (43%) in r²SCAN+rVV10, 0.33 (29%) in optB88-vdW and 0.29 (25%) in RPBE. In rev-vdW-DF2, all of them were too strong. RPBE's error is mostly that of NH₃ and two alkanes, which it binds too weakly or not at all. In rev-vdW-DF2, 7 differences between them of over 0.2 eV (0.61 on average) were 25% off, and 100% had the right sign. So rev-vdW-DF2 missed our pass mark (0.2 eV and 25%, with differences under 50% off and 85% right in sign). Trends between faces are barely tested. No measured case had a halogen, a precursor or a large ligand, or was on Mo or a compound.", "A random 75 early fragments were searched again, about three times as hard and from another seed. In rev-vdW-DF2 that found a state over 0.1 eV lower (3% of a mean formation energy) in 6 of them, by at most 0.8 eV. The larger ones among them had had about 50 to 65 starts on PET-MAD, where later ones have 112."], "first_starts_that_became_something_else_on_PET-MAD": {"CH3NCH* + H*": 1}, "adsorption_energy_eV": {"reaction": "CH3NCH2(g) → CH3NCH2*", "rev-vdW-DF2": -1.59, "r²SCAN+rVV10": -1.68, "optB88-vdW": -1.64, "RPBE": -0.67, "range": "1.01 eV, 72% of their mean size (0.09 eV without RPBE)", "signs": "agree"}, "formation_energy_eV": {"reaction": "2 CH4(g) + NH3(g) → CH3NCH2* + 3 H2(g)", "rev-vdW-DF2": 1.51, "r²SCAN+rVV10": 1.81, "optB88-vdW": 1.41, "RPBE": 2.65, "range": "1.24 eV, 67% of their mean size (0.40 eV without RPBE)", "signs": "agree"}, "desorption": {"about": "Whole, by detailed balance with an ideal gas, assuming that every collision sticks with no barrier, on 15 sites a nm². It may react sooner. The adsorbate's atoms vibrate harmonically on a rigid slab, with imaginary modes and those under 50 cm⁻¹ raised to that, which understates the entropy of what is loosely bound.", "°C": [200, 300, 400], "rev-vdW-DF2_zero_point_change_on_adsorbing_eV": 0.04, "free_energy_of_adsorption_at_10_Pa_eV": {"rev-vdW-DF2": [-0.22, 0.06, 0.33], "r²SCAN+rVV10": [-0.31, -0.03, 0.25], "optB88-vdW": [-0.27, 0.01, 0.29], "RPBE": [0.7, 0.98, 1.26]}, "log10_rate_constant_per_s": {"rev-vdW-DF2": [1.7, 4.6, 6.5], "r²SCAN+rVV10": [0.8, 3.8, 5.9], "optB88-vdW": [1.2, 4.1, 6.2], "RPBE": [11.6, 12.7, 13.4], "range": [10.8, 8.9, 7.5], "range_without_RPBE": [0.9, 0.8, 0.6]}}, "in_rev-vdW-DF2": {"bonded": "C to 1 Al; N to 1 Al and 1 Zr", "bonds_to_the_slab_Å": {"C1–Al(s)": [2.0], "N4–Al(s)": [1.91], "N4–Zr(s)": [2.56]}, "own_bonds_Å": {"C1–H2": 1.11, "C1–H3": 1.11, "C1–N4": 1.49, "N4–C5": 1.47, "C5–H6": 1.11, "C5–H7": 1.11, "C5–H8": 1.1}, "bader_charge_e": -1.5, "bader_charges_e": {"C1": -0.34, "H2": -0.02, "H3": -0.02, "N4": -1.38, "C5": 0.3, "H6": -0.02, "H7": -0.0, "H8": -0.02}, "work_function_eV": {"clean": 4.21, "with_it": 4.11}, "d_band_centre_of_the_bonded_atoms_when_clean_eV": 1.24, "largest_move_of_a_slab_atom_Å": 0.28, "wavenumbers_cm-1": "124 156 202 260 265 334 429 585 660 886 1033 1077 1082 1149 1177 1379 1408 1414 1439 2852 2867 2897 2917 2957", "poses_and_their_eV_above_it_on_the_structures_mesh": [["C to 1 Al; N to 1 Al and 1 Zr", 0.0], ["C to 1 Al; N to 1 Al", 0.02], ["C to 1 Al; N to 1 Al and 1 Zr", 0.13], ["C to 1 Zr; N to 2 Al", 0.24]], "structure_Å": "C1 0.00 0.00 1.66; H2 -0.59 0.29 2.55; H3 1.04 -0.18 1.99; N4 -0.54 -1.24 1.04; C5 -0.48 -2.35 2.01; H6 0.58 -2.60 2.25; H7 -0.97 -2.05 2.96; H8 -0.97 -3.25 1.63; Al(s) -0.04 1.27 0.11; Zr(s) 0.39 -1.45 -1.34; Al(s) -2.16 -1.00 0.07"}, "run_times": ["a search for a fragment's poses with the learned potential PET-MAD (92 atoms): 663 s on 16 vCPUs (AMD EPYC).", "relaxations with a learned potential, and not DFT (92 atoms): 10 s on one shared H100.", "rev-vdW-DF2 relaxation of a slab, 6 runs (84 to 92 atoms): 34 to 225 s each on 16 vCPUs (AMD EPYC, Intel Xeon).", "rev-vdW-DF2 single point on a slab, with a search for lower electronic states, 4 runs (84 to 92 atoms): 63 to 272 s each on 16 vCPUs (AMD EPYC, Intel Xeon).", "r²SCAN+rVV10 single point on a slab, with a search for lower electronic states, 2 runs (84 to 92 atoms): 99 to 141 s each on 16 vCPUs (AMD EPYC).", "optB88-vdW single point on a slab, with a search for lower electronic states, 2 runs (84 to 92 atoms): 56 to 91 s each on 16 vCPUs (AMD EPYC, Intel Xeon).", "RPBE single point on a slab, with a search for lower electronic states, 2 runs (84 to 92 atoms): 31 to 48 s each on 16 vCPUs (AMD EPYC, Intel Xeon).", "rev-vdW-DF2 force constants of an adsorbate by finite differences in the DFT code, 2 runs (92 atoms): 391 to 429 s each on 16 vCPUs (AMD EPYC)."]}